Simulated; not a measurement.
{"formula": "YPdGa6", "space_group": "P4/mmm", "property": "plasma frequency and Fermi velocity", "method": {"name": "r²SCAN", "program": "The DFT code and BoltzTraP2 26.3.1", "known_error": "In our tests on 28 metals, its plasma frequencies missed the measured ones by 13% in the median and were mostly too high, most of all in the magnets Fe and FeSn, at 1.7 and 2.6 times the measured."}, "notes": ["BoltzTraP2 interpolated the bands from 864 irreducible k-points. The sums over the Fermi surface are at 300 K, without spin–orbit coupling. The plasma frequency is Drude's, unscreened. All electrons are taken to have one mean free path λ, which isn't calculated. Correlations that make electrons heavier are left out."], "structure": {"cell": {"a": 4.287, "c": 7.964}, "sites": [["Y", "1a", 0, 0, 0], ["Pd", "1b", 0, 0, 0.5], ["Ga", "2h", 0.5, 0.5, 0.1489], ["Ga", "4i", 0, 0.5, 0.3264]], "relaxed_in": "r²SCAN", "starting_structure": "a calculated one from the Open Quantum Materials Database"}, "values": {"plasma_frequency_eV": 5.03, "rms_fermi_velocity_1e5_m_per_s": 8.19, "resistivity_times_mean_free_path_1e-16_ohm_m2": 17.1, "lowest_plasma_frequency_eV": 3.62, "highest_plasma_frequency_eV": 5.6, "resistivity_times_mean_free_path_along_best_axis_1e-16_ohm_m2": 14.0, "resistivity_times_mean_free_path_along_worst_axis_1e-16_ohm_m2": 30.7}, "ground_state": {"method": "r²SCAN", "program": "dft", "energy_above_hull_meV_per_atom": 18, "magnetic_order": "none"}, "notes_on_the_results": {"notes": ["The plasma frequency is 5.60 eV in the ab plane and 3.62 along c, with a root mean square of 5.03. On their own k-mesh, these sums have 0.26 states per eV and atom at the Fermi level.", "The resistivity times λ is 14.0 × 10⁻¹⁶ Ω m² in the ab plane and 30.7 along c, with a harmonic mean of 17.1."]}, "run_times": {"this_property": ["r²SCAN single point with band energies, 2 runs (8 atoms, 294 k-points): 16 s (bands at 60 k-points) and 18 s (bands at 147 k-points) on 4 vCPUs (AMD EPYC).", "r²SCAN single point with band energies, 5 runs (8 atoms, 294 k-points): from 10 s (bands at 324 k-points) to 14 s (bands at 864 k-points) on 16 vCPUs (AMD EPYC), summing to 58 s.", "BoltzTraP2, band interpolation and Boltzmann transport, 4 runs (8 atoms, 4 bands): from 6 s (60 irreducible k-points) to 13 s (864 irreducible k-points) on 4 vCPUs (AMD EPYC), summing to 35 s.", "Together these used 20 vCPU-minutes."]}}